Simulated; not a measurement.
{"material": "A free film of polar orthorhombic (Pca2₁) ZrO2 with (010) faces, 12 layers of cations thick, at its crystal's own lattice, bare", "series": ["A free film of polar orthorhombic (Pca2₁) ZrO2 with (010) faces, at its crystal's own lattice, bare. What changes is the thickness.", "A free film of a compound in the phase polar orthorhombic (Pca2₁) with (010) faces, 12 layers of cations thick, at its crystal's own lattice, bare. What changes is the compound.", "A free film of ZrO2 with faces that come from the fluorite cube's {100}, 12 layers of cations thick, at its crystal's own lattice, bare. What changes is the phase and its face."], "method": "Plane-wave PAW DFT in VASP 6.6.1, with static nuclei and a 600 eV cutoff, on a neutral periodic film of Zr24O48 with 14 Å of vacuum and a dipole correction. It was cut from the crystal's r²SCAN+rVV10 structure (indexed on a cell of 5.273, 5.062 and 5.085 Å at 90.0°, 90.0° and 90.0°), with a face of 5.085 × 5.273 Å at 90.0°. Energies are on a 2×2 k-mesh that is shifted off Γ. Levels are on a 2×2 one with Γ, which can miss a band's edge, and so are HSE06's energies, as differences from r²SCAN+rVV10's. One-shot HSE06 is HSE06's energy and levels on r²SCAN+rVV10's orbitals, without self-consistency. There is no vibrational energy, substrate or electrode. The learned potential PET-MAD, with an electrostatic term of ours, relaxed 155 arrangements of a face on 1 cut between the layers of cations, with the inside held, and then 28 whole films. It also relaxed 28 starts made from the forms that like films take at another thickness or strain, in a smaller cell or in a like compound. With steps from PET-MAD, r²SCAN+rVV10 relaxed 3 structures, and this is the lowest that keeps the phase. The others ended +0.12 and -0.43 eV from it. No larger cell was searched, and no other phase unless this film or a like one fell into it. Every atom was free, with no symmetry. The other functionals' values are single points on that structure and on its crystal's. By our own marks, a film keeps its phase if at most a twentieth of its middle layers' bonds break, as few are new, and as vectors they lie within 0.35 Å of the crystal's on average. A bond that moves by over 1.2 Å counts as broken.", "known_errors": ["r²SCAN+rVV10's bare surface energies, as means over Wulff shapes, against 17 measured on oxides, nearly all by calorimetry on powders: 28% off on average (our mark is 25%), and 7 are too large in size; the changes between them are 79% off (mark 50%), and 37 of 49 go the right way. This missed our marks. The measurements disagree too: monoclinic ZrO2 has 3.45 J/m² by its heat of solution (Radha et al., 2009), and 1.93 by that of adsorbing water (Drazin and Castro, 2015).", "r²SCAN+rVV10's shifts of the outer atoms, against 18 from diffraction on TiO2, Al2O3, MgO and ZnO: 64% off on average (our mark is 40%), and 12 are too large in size; 16 of 18 have the right sign. This missed our marks.", "The crystals' ionisation energies in HSE06, one-shot or self-consistent, against 9 from photoemission on oxides and GaN: 7% off on average (our mark is 10%), and 3 are too large in size; the changes between them are 71% off (mark 50%), and 24 of 27 go the right way. This missed our marks.", "A search with twice the effort, from another seed, found a lower form, by over 0.02 J/m², in 0 of 40 bare films that keep their phase. The largest gain was 0.00 J/m², or 0% of their mean surface energy.", "The records give the forms so found, but a film with no such start may have missed as much.", "In PBEsol, Quantum ESPRESSO's energies for each area differ from VASP's by 1.1% on average, in 82 of our bare films.", "On average over the 319 of our bare ZrO2 films that had both, one-shot HSE06 differs from self-consistent HSE06 by 0.2% in the energy for each area, +0.05 eV (+0.6%) in the ionisation energy and +0.12 eV (+2.4%) in the gap."], "doubts": ["Some of these results are doubtful; see the notes after them."], "thickness_at_the_crystal's_density_nm": 3.04, "r²SCAN+rVV10_phase": "Of the 68 bonds that its middle has as cut, it has broken 0, and it has made 0 new. As vectors they lie 0.00 Å from the crystal's. The coordination there is 6.8. So it keeps its phase. It is only metastable, as another film that was found lies 0.43 eV a cell (18 meV per cation) lower in r²SCAN+rVV10, at the same lattice. Of the 72 bonds that that one's middle has as cut, it has broken 18, and it has made 8 new. As vectors they lie 1.00 Å from the crystal's. The coordination there is 6.8. So it has left its phase, as it was cut. Of the compound's crystals that we calculated, each turned and strained to fit, the nearest to its middle is monoclinic (P2₁/c), with the atoms a root-mean-square 0.04 Å off, and the next is non-polar orthorhombic (Pbcn), at 0.40 Å.", "energies": {"about": "The film's energy over that of its crystal, for the area of its two faces, so it's their mean.", "surface_energy_J_per_m2": {"r²SCAN+rVV10": 2.094, "r²SCAN": 1.862, "PBEsol": 1.709, "LDA": 1.93, "one-shot HSE06": 1.749, "spread_as_percent_of_the_main_value": 18}, "the_compound's_usual_phase": "monoclinic (P2₁/c)", "the_film's_energy_over_that_phase's_crystal_meV_per_cation": {"r²SCAN+rVV10": 326.7, "r²SCAN": 309.6, "PBEsol": 290.7, "LDA": 309.3, "one-shot HSE06": 306.2}, "its_own_crystal's_part_of_that_meV_per_cation": {"r²SCAN+rVV10": 34.8, "r²SCAN": 50.0, "PBEsol": 52.3, "LDA": 40.1, "one-shot HSE06": 62.4}}, "r²SCAN+rVV10_stress": {"about": "The film's stress beyond its crystal's, as the mean of its two faces. It's positive where a face would shrink, and x is along the cell's first axis.", "surface_stress_N_per_m": {"xx": -2.07, "yy": 1.19, "xy": 0.01}}, "r²SCAN+rVV10_polarisation": {"cations'_mean_shift_against_the_anions_along_x_y_and_the_normal_A": {"in_the_crystal": [-0.289, 0.0, 0.0], "in_the_film's_middle": [-0.29, 0.0, 0.0]}, "about_that_shift": "The film's is the crystal's, plus the mean change in each middle cation's offset from the centre of the 8 anions that are its nearest in the unstrained crystal.", "that_shift_in_the_middle_along_the_crystal's_as_percent_of_it": 100}, "levels_eV": {"the_top's_vacuum_over_the_bottom's": {"r²SCAN+rVV10": 0.0, "r²SCAN": 0.0, "PBEsol": 0.0, "LDA": 0.0}, "about_the_edges": "Against the vacuum beside each face. The film's own edges are its last filled and first empty levels, wherever in the film they lie. The crystal's edges are those of the bulk, placed by the mean potential at the middle layers' cations, so they leave out surface states and confinement.", "the_film's_own_edges": {"r²SCAN+rVV10": {"top": {"ionisation_energy": 7.38, "electron_affinity": 3.26}, "bottom": {"ionisation_energy": 7.38, "electron_affinity": 3.26}, "gap": 4.12}, "one-shot HSE06": {"top": {"ionisation_energy": 8.12, "electron_affinity": 2.85}, "bottom": {"ionisation_energy": 8.12, "electron_affinity": 2.85}, "gap": 5.27}}, "the_crystal's_edges": {"r²SCAN+rVV10": {"top": {"ionisation_energy": 7.54, "electron_affinity": 3.16}, "bottom": {"ionisation_energy": 7.54, "electron_affinity": 3.16}, "gap": 4.38}, "one-shot HSE06": {"top": {"ionisation_energy": 8.29, "electron_affinity": 2.68}, "bottom": {"ionisation_energy": 8.29, "electron_affinity": 2.68}, "gap": 5.61}}}, "r²SCAN+rVV10_structure": {"about": "Coordinations are Hoppe's effective ones, with their weighted bond lengths. An anion's charge is Bader's, with its hydrogens'. A face's anions are those down to 1.2 Å under its outer layer of cations.", "space_group_within_0.05_A": "Pca2_1", "its_cut_leaves_two_like_faces": true, "the_crystal": {"coordination": 6.8, "bond_A": 2.148, "bader_charge_e": 2.68, "anions": ["4 O on 3 cations at 2.12 Å, -1.33 e", "4 O on 4 cations at 2.19 Å, -1.35 e"]}, "layers_of_cations_from_the_top": {"coordination": [5.4, 6.8, 6.8, 6.8, 6.8, 6.8, 6.8, 6.8, 6.8, 6.8, 6.8, 5.4], "bond_A": [2.088, 2.146, 2.153, 2.148, 2.148, 2.148, 2.148, 2.148, 2.148, 2.153, 2.146, 2.088], "bader_charge_e": [2.58, 2.67, 2.68, 2.68, 2.68, 2.68, 2.68, 2.68, 2.68, 2.68, 2.67, 2.58]}, "spacings_between_them_A": [2.277, 2.711, 2.35, 2.706, 2.359, 2.705, 2.358, 2.706, 2.35, 2.711, 2.277], "their_changes_from_the_crystal's_percent": [-3.5, 0.3, -0.4, 0.1, 0.0, 0.1, 0.0, 0.1, -0.4, 0.3, -3.5], "each_face's_anions_and_any_foreign_ones_inside": {"top": ["2 O on 2 cations at 1.99 Å, -1.23 e", "2 O on 4 cations at 2.23 Å, -1.38 e"], "bottom": ["2 O on 2 cations at 1.99 Å, -1.23 e", "2 O on 4 cations at 2.23 Å, -1.38 e"]}, "cell_A": [[5.085, 0.0, 0.0], [0.0, 5.273, 0.0], [0.0, 0.0, 43.5]], "fractional_positions": {"O": "0.8937 0.6553 0.8390; 0.3936 0.8436 0.8390; 0.9776 0.2287 0.7970; 0.4776 0.2701 0.7970; 0.9894 0.7511 0.7833; 0.4893 0.7475 0.7833; 0.1058 0.3708 0.7416; 0.6059 0.1278 0.7415; 0.1133 0.8733 0.7236; 0.6133 0.6253 0.7236; 0.4916 0.2646 0.6792; 0.9916 0.2340 0.6792; 0.9918 0.7334 0.6698; 0.4918 0.7652 0.6698; 0.1049 0.3678 0.6247; 0.6049 0.1312 0.6247; 0.1060 0.8680 0.6081; 0.6061 0.6312 0.6081; 0.4939 0.2676 0.5627; 0.9938 0.2321 0.5626; 0.9940 0.7320 0.5537; 0.4939 0.7677 0.5537; 0.1054 0.3679 0.5082; 0.6053 0.1324 0.5082; 0.1054 0.8680 0.4918; 0.6055 0.6326 0.4918; 0.4943 0.2684 0.4463; 0.9942 0.2328 0.4463; 0.9942 0.7329 0.4373; 0.4942 0.7684 0.4373; 0.1067 0.3694 0.3919; 0.6066 0.1325 0.3919; 0.1056 0.8693 0.3753; 0.6057 0.6327 0.3753; 0.4927 0.2671 0.3302; 0.9927 0.2354 0.3302; 0.4925 0.7665 0.3208; 0.9925 0.7360 0.3208; 0.1143 0.3754 0.2764; 0.6143 0.1273 0.2764; 0.6071 0.6299 0.2584; 0.1070 0.8729 0.2584; 0.9907 0.2533 0.2167; 0.4906 0.2496 0.2167; 0.4790 0.7722 0.2030; 0.9790 0.7307 0.2030; 0.3949 0.3457 0.1610; 0.8949 0.1574 0.1610", "Zr": "0.2203 0.5643 0.8162; 0.7204 0.9342 0.8162; 0.2332 0.0423 0.7639; 0.7332 0.4564 0.7638; 0.2421 0.5333 0.7015; 0.7421 0.9653 0.7015; 0.2407 0.0313 0.6475; 0.7406 0.4673 0.6475; 0.2426 0.5308 0.5853; 0.7426 0.9686 0.5853; 0.2427 0.0310 0.5311; 0.7427 0.4690 0.5311; 0.2429 0.5314 0.4689; 0.7429 0.9695 0.4689; 0.2431 0.0320 0.4147; 0.7430 0.4697 0.4147; 0.2414 0.5332 0.3525; 0.7414 0.9692 0.3525; 0.2430 0.0354 0.2985; 0.7430 0.4674 0.2985; 0.2344 0.5444 0.2361; 0.7344 0.9585 0.2361; 0.7217 0.4365 0.1838; 0.2217 0.0665 0.1838"}}, "notes_on_the_results": {"doubts": ["Any faces with which it leaves its phase are passed over, so its faces needn't be those that it has at other thicknesses.", "No barrier towards the lower film was calculated, so this one may only rest on a shoulder on the way there."]}, "run_times": ["a crystal's r²SCAN+rVV10 relaxation in VASP, with steps from PET-MAD, 10 runs (12 to 24 atoms): 274 to 1,537 s each on 16 vCPUs (AMD EPYC, Intel Xeon).", "a search of the faces with the learned potential PET-MAD, 2 runs (72 atoms): 183 to 290 s each on 16 vCPUs (AMD EPYC).", "a film's r²SCAN+rVV10 relaxation in VASP, with steps from PET-MAD, 4 runs (72 atoms): 720 to 3,819 s each on 32 vCPUs (AMD EPYC, Intel Xeon).", "relaxations with the learned potential PET-MAD, 4 runs (72 atoms): 36 to 81 s each on 8 vCPUs (AMD EPYC).", "a film's single points in VASP, in r²SCAN+rVV10, r²SCAN, PBEsol and the LDA, with Bader's charges by critic2 (72 atoms): 1,515 s on 32 vCPUs (AMD EPYC).", "a film's one-shot HSE06 single point in VASP, after one in r²SCAN+rVV10 (72 atoms): 1,581 s on 16 vCPUs (AMD EPYC).", "a crystal's single points in VASP, in r²SCAN+rVV10, r²SCAN, PBEsol and the LDA, with Bader's charges by critic2 (12 atoms): 230 s on 8 vCPUs (AMD EPYC).", "a crystal's one-shot HSE06 single point in VASP, after one in r²SCAN+rVV10, 3 runs (12 atoms): 86 to 197 s each on 8 vCPUs (AMD EPYC).", "a crystal's single points in VASP, in r²SCAN+rVV10, r²SCAN, PBEsol and the LDA, with Bader's charges by critic2, 2 runs (12 atoms): 179 to 240 s each on 16 vCPUs (AMD EPYC).", "a crystal's r²SCAN+rVV10 relaxation in VASP, with steps from PET-MAD, 2 runs (12 atoms): 330 to 446 s each on 8 vCPUs (Intel Xeon)."]}